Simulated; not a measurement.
{"formula": "NiHfTeO6", "space_group": "P-31c", "property": "magnetic ground state among collinear orders", "method": {"name": "r²SCAN+U (U = 2.4 eV on Ni)", "program": "dft", "known_error": "On oxides and halides with a U in our tests, it told rightly whether a magnet has a net moment or is an antiferromagnet in 158 of 184, missed measured ordered moments by 0.3 μB on average, and gave an order to 10 of 11 that really have none. Its competing phases and elements may have used any of our builds. Put on one zero, their energies agreed within 0.13 meV per atom in nine of ten, but about one magnetic run in fifty ended in another state."}, "notes": ["The moments are spins alone, and a site's is that within a sphere whose radius is about 0.4 of its atom's shortest bond.", "The values with spin–orbit coupling rest on a further run, with no atom moved and the spins started along c. All the others leave it out.", "In our tests on oxides of divalent Mn or Ni, the gap in r²SCAN with a U was mostly too narrow, by up to 1.8 eV."], "caution": "Some of these results are doubtful; see the notes after them.", "structure": {"cell": {"a": 5.247, "c": 8.796}, "sites": [["Ni", "2b", 0, 0, 0], ["Hf", "2c", "1/3", "2/3", 0.25], ["Te", "2d", "2/3", "1/3", 0.25], ["O", "12i", 0.0222, 0.3596, 0.6305]], "relaxed_in": "r²SCAN+U (U = 2.4 eV on Ni)", "starting_structure": "a calculated one from the Alexandria database"}, "values": {"magnetic_order": "antiferromagnetic", "kind_of_order_is_decided_in_this_method": true, "net_moment_μB_per_formula_unit": 0.0, "site_moments_μB": {"Ni": [1.76, -1.76]}, "with_spin_orbit": {"sizes_of_spin_moments_μB": {"Ni": 1.76}}, "without_it_on_the_same_k_points": {"sizes_of_spin_moments_μB": {"Ni": 1.76}}, "list_of_orders": [{"order": "the ground state's order (spins opposed in all of the Ni–Ni pairs at 4.40 Å and none at 5.25 Å)", "energy_meV_per_magnetic_atom": -3.9}, {"order": "spins opposed in none of the Ni–Ni pairs at 4.40 Å and 2/3 at 5.25 Å", "energy_meV_per_magnetic_atom": -2.7}, {"order": "spins opposed in half of the Ni–Ni pairs at 4.40 Å and 2/3 at 5.25 Å", "energy_meV_per_magnetic_atom": -2.0}, {"order": "spins opposed in half of the Ni–Ni pairs at 4.40 Å and none at 5.25 Å", "energy_meV_per_magnetic_atom": -2.0}, {"order": "parallel spins", "energy_meV_per_magnetic_atom": 0}]}, "ground_state": {"method": "r²SCAN+U", "program": "dft", "energy_above_hull_meV_per_atom": 129}, "notes_on_the_results": {"notes": ["By their coarse meshes of k-points, the list's energies can be several meV off.", "Spins are opposed in all of the Ni–Ni pairs at 4.40 Å and in none at 5.25 Å. The spins form alternating (001) layers, 4.4 Å apart.", "This is the lowest state found from eight collinear starts. The list's distances and energies, per Ni, are from rougher runs with fewer k-points, on the structure relaxed from parallel spins. With the full k-points, and relaxed only where that promised a gain, this state lies 3.9 meV per Ni below parallel spins. Relaxing this order promised next to no gain, so its structure is the one to which the parallel start relaxed. The list leaves out further states, from −1.4 up."]}}